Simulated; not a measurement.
{"formula": "NiAu2", "space_group": "I4/mmm", "property": "optical response and colour of a metal", "method": {"name": "r²SCAN", "program": "dft", "known_error": "In our tests on 21 metals, its reflectance near 633 nm missed the measured one by 4 percentage points in the median, but by 19 to 28 in copper, TiN and AuAl₂, and in an earlier test by 38 in VN."}, "notes": ["The spectrum is that of independent particles, without local fields or spin–orbit coupling. The free electrons' damping isn't calculated, but taken as 0.1 eV. The transitions between bands are smeared by 0.1 eV, and their lifetimes, which would smooth peaks and dips, are left out.", "A reflectance is a flat surface's at normal incidence, and the colour is that of its mirror reflection in daylight. They and ε are means over polarisations. The film is free-standing and has that mean ε, and the sunlight is AM1.5G. The sphere is far smaller than the wavelength, and a value for a range is a mean over photon energy.", "The lowest plasmon is taken as the first energy at which ε₁ rises through zero with an ε₂ under 2, or under 5 if that zero is sharp."], "caution": "Some of these results are doubtful; see the notes after them.", "values": {"unscreened_plasma_energy_of_free_electrons_eV": 5.24, "polarisation_of_plasmon_and_onset": "across c", "lowest_plasmon_eV": null, "interband_onset_eV": null, "reflectance_percent": {"450 nm": 56, "550 nm": 63, "633 nm": 67, "650 nm": 68}, "permittivity_at_633_nm": {"ε1": -11, "ε2": 19}, "interband_ε2": {"0.5 eV": 80, "0.75 eV": 56, "1 eV": 45, "1.25 eV": 35, "1.5 eV": 27, "2 eV": 18, "3 eV": 9.8, "5 eV": 5.6}, "plasmonic_quality_−ε1/ε2_at_633_nm": 0.6, "colour_CIELAB": {"L*": 84, "a*": 1, "b*": 6, "C*": 7}, "sunlight_absorbed_by_an_opaque_piece_percent": 32, "daylight_through_a_10_nm_film_percent": 26, "width_of_hyperbolic_range_eV": null, "absorption_of_a_small_sphere_in_water_um2_per_um3": {"400 to 700 nm": 19, "700 to 1350 nm": 3.7}, "mean_interband_ε2_from_800_to_2500_nm": 46}, "structure": {"cell": {"a": 2.887, "c": 11.031}, "sites": [["Ni", "2a", 0, 0, 0], ["Au", "4e", 0, 0, 0.3466]], "relaxed_in": "r²SCAN", "starting_structure": "a calculated one from the Alexandria database"}, "ground_state": {"method": "r²SCAN", "program": "dft", "energy_above_hull_meV_per_atom": 77, "magnetic_order": "antiferromagnetic"}, "notes_on_the_results": {"notes": ["The free electrons' plasma energy is 5.24 eV (5.3 across c and 5.2 along c). The plasmon is given for light polarised across c, where the crystal conducts best. That polarisation's ε₁ first rises through zero at 6.43 eV, but with an ε₂ of 4.6 that is too damped to count as a plasmon. With such a loss a zero counts only if its width is under a fifth of its energy, and this one's width is more than that energy. That polarisation has no plasmon up to 24 eV.", "For light polarised across c, the ε₂ of the transitions between bands is already over 1 at 0.3 eV, the lowest energy that is looked at, so no onset is given.", "The absorption of a small sphere of it in water has no strong, clear peak between 0.5 and 5 eV, but rises to 79 μm² per μm³ by 5 eV. The sphere's plasmon needs ε₁ near −3.5 and a small ε₂.", "From 6.42 eV to 7.10 eV, ε₁ is negative for one polarisation and positive for another, and that is the widest of several such stretches. But to count as hyperbolic it has to be larger in size than ε₂ in both, and no such range is 0.05 eV wide. Within that stretch it comes nearest at 6.92 eV, where ε is 0.03 + 4.5i across c and −0.12 + 4.1i along c.", "r²SCAN puts the filled d bands of Au too high, so any transitions from them begin too low, in a true metal by some tenths of an eV. These are the figures of the magnetic order that is given, and can change much with that order. The plasma energy and colour can be far off if the moments are false. Its magnetic order, with its orbitals, has less symmetry than the structure, and so adds to any difference between polarisations. Domains, or warmth, would average that part out.", "The order of its spins splits polarisations that the structure makes alike, so its contrast between polarisations and any hyperbolic range may owe something to that order, and aren't given as values.", "The remaining notes are on the crystal's structure and ground state.", "Only some starts reach its moments, and DFT often gives such a metal moments that the real one lacks, so this one's may not be real.", "In its magnetic order, a distortion strains the crystal by up to 0.6%, which is averaged out in the structure that is given."]}, "run_times": {"this_property": ["r²SCAN single point with independent-particle optics (6 atoms, 972 k-points, 97 bands, k·p interpolation between the k-points, spin-polarised): 3.3 min on 16 vCPUs (Intel Xeon)."]}}